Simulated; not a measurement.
{"film": "amorphous In–Ga–Zn oxide (In:Ga:Zn = 3:1:1)", "defect": "one added F", "series": "Added F atoms in amorphous In–Ga–Zn oxide (In:Ga:Zn = 3:1:1), from site to site", "method": "Plane-wave PAW DFT in our DFT code, at the one k-point (¼, ¼, ¼) and at the film's own fixed lattice. r²SCAN found the structures, with the middle of a smooth cutoff at 330 eV in the searches and then at 540 eV. HSE06, DD-PBE0 and HISS are single points at those structures, at 510 eV. DD-PBE0 has 1/ε∞ = 0.26 of exact exchange, by the film's calculated ε∞, and HISS is a double range-separated hybrid. An even number of electrons was relaxed without spin, and then tested for a lower magnetic state in r²SCAN, but not in the hybrids. \"HSE06, relaxed\" is no single point, but has each structure converged again in HSE06. At each charge DFT relaxed starting structures about the site. Where a first round of those gave a form of the wanted sort, with an even number of electrons, a learned potential proposed more. The lowest form of that sort was taken, which needn't be the lowest in the cell. Where hops were searched, it then settled, step by step, into any lower minimum that it reaches with its charge kept, either over less than 0.2 eV or, if that minimum is no hop away, by a way no higher than its lowest hop. The film wasn't annealed about it. Only the ion F⁻ was searched, between the film's atoms or in the place of an O that it pushes out. The first starts lay within about 3.5 Å of the chosen O, and were followed wherever they relaxed to. A formation energy has the Fermi level at the same method's conduction edge, counts F from ½F₂ at rest, and has Kumagai and Oba's correction for a charge's images. The edges are from a 2×2×2 mesh through Γ. Electrons that spread over more than a quarter of the atoms are the band's, and give no value. Atoms' charges and spins, lengths and harmonic wavenumbers are r²SCAN's, the last with all but the defect's own atoms held. A free energy adds the ideal gases, those atoms' modes and an O₂'s spin states, less the chosen O's three modes for each O of the film that those atoms include or replace, and no other change in the film's vibrations or edges. To see whether the glass itself had relaxed, each of r²SCAN's forms was undone and relaxed, which can miss a gain. A form one hop away wasn't, and may include one. It's the end of a hop that was recorded, and others may end lower. In, Ga and Zn count as bonded to O, F or N within 2.65, 2.35 and 2.5 Å, and to Cl within 0.35 more. Two anions are bonded within 2.1 Å, or 2.3 with Cl. A metal's count of O leaves out an added O₂. Its bond to O is broken or made if it passes that length by 0.15 Å on both sides. Coordinates are in Å from the middle of the defect's anions, or from the O that has most of a lone hole, as are a form's distances to the chosen site and to other forms. The film's change leaves out any atom that is added or taken out, with its bonds.", "film's_making": "The film is modelled by 8 cubic, periodic and stoichiometric cells of 168 atoms, with no surface and no hydrogen of their own. A learned potential cooled each from a melt, at 10 K/ps from 1,900 to 700 K, at no pressure. r²SCAN relaxed the cells to zero pressure, though a cube keeps a shear stress of about 1 GPa, and aged them: it put a vacancy (neutral, and +2) or a proton at each O, or a hydride beside each metal atom, relaxed, undid that and relaxed again, and kept any form that was over 0.04 eV lower with no O–O or metal–metal bond. A wider search can still find lower ones. A sputtered or ALD film isn't made so, and its structure may differ.", "known_errors": "At 30 sites of ten such defects in three compositions, r²SCAN's search was repeated with up to twice the starts and other random shakes. Of their 55 forms, 51 kept their energy within 0.05 eV. The other four differed by 0.3 to 0.5 eV (20 to 35% of r²SCAN's mean gap), two each way, so a search can miss a lower form. In cells four times as large, relaxed again in r²SCAN at the lower cutoff and with no new search, 55 formation energies moved by 0.13 eV, and 39 levels by 0.12 (root mean squares; both about 9% of that gap). Those of charged added O, of two holes and of two trapped electrons moved by up to 0.5. At the same structures, 16 r²SCAN levels differed in VASP by 0.04 eV, and 47 formation energies by 0.08 (root mean squares; 3 and 6% of that gap).", "lab_check": "No energy or level of this defect in an amorphous film was compared with a measurement, so those and their trends with composition are unchecked. In crystals, the enthalpies of making ZnF₂ and GaF₃ from their metals' oxides and F₂, with O₂ given off, were compared with measured ones, at 298 K and with r²SCAN's harmonic modes. HSE06's were 2.5% off (0.05 eV for each F; a root mean square), within our bar of 0.2 eV, r²SCAN's and DD-PBE0's 3%, and HISS's 6%. HSE06's gap of amorphous InGaZnO₄ is 21% under measured ones, and DD-PBE0's and HISS's are 8 to 9% over.", "cell": {"atoms": "In42 Ga14 Zn14 O98", "side_Å": 12.91, "film's_density_g/cm³": 6.27}, "site": "cell 2, site 106, an O that was chosen at random, apart from its cell's others", "cell's_gap_eV": {"r²SCAN": 1.07, "HSE06": 2.12, "DD-PBE0": 2.9, "HISS": 3.01, "HSE06, relaxed": 2.19}, "calculated_static_permittivity_in_the_correction": 13.9, "charges": [{"charge": "−1", "starting_structures": "54", "it_is": "a fluoride ion", "its_anions": [{"atom": "F", "its_metals_(and_how_many_O_each_has)": "In at 2.15 Å (5 O), In at 2.27 Å (5 O)", "Bader_charge_e": -0.79}], "from_the_chosen_site_Å": 6.06, "film's_change": {"furthest_move": "In by 0.28 Å"}, "atoms_within_3.5_Å_xyz": "F 0.00 0.00 0.00; In 1.21 -0.14 1.77; In -1.80 1.09 0.84; O -0.92 -0.08 2.51; O -0.84 2.70 -0.19; O 2.30 -1.68 -0.77; O 0.89 2.00 2.24; O -1.73 -2.46 0.95; In 0.73 -2.57 -1.75; O -3.20 -0.16 -0.24; O 1.40 -2.34 1.79; O 3.18 0.38 1.26; O -1.22 -2.24 -2.37", "its_own_atoms'_wavenumbers_cm⁻¹": [333, 260, 170], "formation_energy_eV": {"r²SCAN": -3.19, "HSE06": -3.13, "DD-PBE0": -3.49, "HISS": -3.78, "HSE06, relaxed": -3.17}, "of_which_the_images'_correction_in_r²SCAN_eV": 0.12, "to_add_for_a_free_energy_eV": {"against": "1 bar of F₂", "100 °C": 0.31, "250 °C": 0.43}}], "note_on_the_runs": "A run of rough relaxations has up to four, with the time of all and the steps of the longest.", "run_times": ["rough r²SCAN relaxations of a search, in our DFT code, 17 runs (168 to 169 atoms): 92 to 1,328 s each on 4 vCPUs (AMD EPYC, Intel Xeon).", "relaxations with a learned potential, and not DFT (169 atoms): 6 s on one shared H100.", "r²SCAN relaxation and single point, in our DFT code (169 atoms): 179 s on 8 vCPUs (AMD EPYC).", "single points in HSE06, DD-PBE0, HISS, with the search for lower states, in our DFT code (169 atoms): 50 s on one H100.", "HSE06 relaxation and single point, in our DFT code (169 atoms): 26 s on one H100.", "r²SCAN force constants by finite differences, in our DFT code, 2 runs (168 to 169 atoms): 247 to 730 s each on 8 vCPUs (AMD EPYC, Intel Xeon).", "the molecule F₂ in each method, with its modes, in our DFT code (2 atoms): 148 s on 8 vCPUs (AMD EPYC).", "r²SCAN relaxation and single point, in our DFT code (168 atoms): 20 s on one H200.", "single points in HSE06, DD-PBE0, HISS, with the search for lower states, in our DFT code (168 atoms): 60 s on one H200.", "HSE06 relaxation and single point, in our DFT code (168 atoms): 28 s on one H200.", "single points in r²SCAN, HSE06, DD-PBE0, HISS, with the search for lower states, in our DFT code (168 atoms): 138 s on one H200.", "single points in HSE06, with the search for lower states, in our DFT code (168 atoms): 41 s on one H200."]}